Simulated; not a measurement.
{"formula": "C19H11Cl2F3N4O", "space_group": "Cc", "property": "Bader charges", "method": {"name": "r²SCAN+rVV10, with Bader's analysis of the density", "program": "our DFT code", "known_error": "In our tests on over 100 crystals, our DFT code's and VASP's mean charges of an element differed by 0.01 e in the median, and by about 0.3 e at most, in perchlorates, where our DFT code's match a calculation with all the electrons."}, "notes": ["Sites are numbered by element in the order of the structure's list, and are given only where an element's atoms differ by 0.05 e or more.", "A Bader charge is not an oxidation state: in a salt it's usually smaller, and in an alloy it also counts how the atoms share the space.", "Our own script averages the atoms' charges, and gives any maximum of the density on a bond between two like atoms of a non-metal or metalloid to those atoms.", "The remaining notes are on the crystal's structure and ground state.", "In a crystal of molecules, the gap in r²SCAN+rVV10 was typically 35 to 45% narrower than by G₀W₀ in our tests."], "structure": {"cell": {"a": 15.064, "b": 8.359, "c": 14.31, "beta": 90.98}, "sites": [["C", "4a", 0, -0.0107, 0], ["C", "4a", 0.0068, 0.1362, 0.0451], ["C", "4a", 0.0374, 0.0382, 0.4137], ["C", "4a", 0.051, 0.2591, 0.0004], ["C", "4a", 0.0812, 0.086, 0.8702], ["C", "4a", 0.0865, 0.4795, 0.8146], ["C", "4a", 0.0884, 0.2356, 0.9125], ["C", "4a", 0.1501, 0.4116, 0.2875], ["C", "4a", 0.2295, 0.4736, 0.3265], ["C", "4a", 0.2477, 0.1334, 0.4869], ["C", "4a", 0.2628, 0.2667, 0.5432], ["C", "4a", 0.2651, 0.019, 0.0215], ["C", "4a", 0.2954, 0.2474, 0.6339], ["C", "4a", 0.2972, 0.0379, 0.1126], ["C", "4a", 0.3141, 0.4011, 0.3203], ["C", "4a", 0.3124, 0.0949, 0.6694], ["C", "4a", 0.3473, 0.0733, 0.7679], ["C", "4a", 0.4462, 0.1012, 0.7728], ["C", "4a", 0.4492, 0.3559, 0.0448], ["H", "4a", 0.0302, 0.1514, 0.378], ["H", "4a", 0.1405, 0.3055, 0.2463], ["H", "4a", 0.2221, 0.1484, 0.4162], ["H", "4a", 0.2492, 0.3859, 0.5169], ["H", "4a", 0.2546, 0.1237, 0.978], ["H", "4a", 0.3074, 0.3509, 0.6779], ["H", "4a", 0.3106, 0.1567, 0.1399], ["H", "4a", 0.3178, 0.1627, 0.8139], ["H", "4a", 0.3306, 0.0452, 0.2941], ["H", "4a", 0.4644, 0.1341, 0.3133], ["H", "4a", 0.4778, 0.3429, 0.6128], ["O", "4a", 0.4799, 0.2296, 0.7538], ["N", "4a", 0.1296, 0.3645, 0.866], ["N", "4a", 0.2177, 0.3903, 0.8743], ["N", "4a", 0.3799, 0.3314, 0.3134], ["N", "4a", 0.496, 0.0283, 0.3011], ["Cl", "4a", 0.0584, 0.4452, 0.0514], ["Cl", "4a", 0.1259, 0.0563, 0.7621], ["F", "4a", -0.0024, 0.2207, 0.6112], ["F", "4a", 0.3756, 0.4101, 0.0865], ["F", "4a", 0.4234, 0.2454, 0.9818]], "relaxed_in": "r²SCAN+rVV10", "starting_structure": "a measured one from the Crystallography Open Database"}, "values": {"mean_charges_e": {"C": 0.34, "H": 0.12, "O": -1.24, "N": -1.04, "Cl": -0.18, "F": -0.68}, "charges_of_unlike_sites_e": {"C1": 0.01, "C2": 0.05, "C3": 0.06, "C4": 0.09, "C5": 0.1, "C6": 0.92, "C7": 0.45, "C8": 0.05, "C9": 0.63, "C10": -0.04, "C11": -0.04, "C12": -0.04, "C13": -0.03, "C14": -0.04, "C15": 0.96, "C16": -0.02, "C17": 0.0, "C18": 1.51, "C19": 1.86, "H1": 0.15, "H2": 0.15, "H3": 0.03, "H4": 0.06, "H5": 0.06, "H6": 0.05, "H7": 0.05, "H8": 0.08, "H9": 0.04, "H10": 0.5, "H11": 0.16, "N1": -0.89, "N2": -0.64, "N3": -1.28, "N4": -1.34}, "mean_basin_volumes_Å3": {"C": 9.7, "H": 5.9, "O": 17.3, "N": 15.4, "Cl": 29.9, "F": 15.5}}, "ground_state": {"method": "r²SCAN+rVV10", "program": "our DFT code", "energy_above_hull_meV_per_atom": 327, "magnetic_order": "none"}, "notes_on_the_results": {"notes": ["The basins leave out 3% of the cell, where the density is under 0.001 electrons per bohr³.", "The remaining notes are on the crystal's structure and ground state.", "Its volume ends 8% smaller than in the measured structure from which it began. The calculation leaves out thermal and zero-point expansion."]}, "run_times": {"this_property": ["Our DFT code, r²SCAN+rVV10 single point with Bader charges (80 atoms, 50 k-points): 81 s on 16 vCPUs (Intel Xeon)."]}}